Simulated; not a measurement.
{"step": "cyclo[CH(SiCl)CHCHCHCH]* → (Cp)* + SiCl*", "abbreviations": {"Cp": "cyclopentadienyl, C5H5"}, "face": "ZrSi₂(021)", "about": "Part of a network of reactions for the thermal atomic layer deposition of ZrSi2 on itself. The slab was cut from the crystal at rev-vdW-DF2's lattice (a = 3.698, b = 14.789, c = 3.674 Å), and is 8.9 Å thick, with its lowest 56% of atoms held and Si outermost. In rev-vdW-DF2 it had the lowest surface energy, by only 2.8%, of 36 endings of 9 low-index faces that aren't polar, each in its smallest cell, at chemical potentials midway between those of the film's equilibria with its two neighbouring solids. In rev-vdW-DF2's tests of this slab with Cl, CO and an adatom, a finer k-mesh than the energies' moved an energy of adsorption by up to 0.02 eV (1.3%), a wider cell (where the site was the same) by 0.03 eV (2.3%), and more held layers by 0.10 eV (7.1%), where the percentages are of those energies' mean size. By rev-vdW-DF2's static energies this ending would take up more Si even at the film's Si-poor limit, so a lone fragment here binds to a face that would probably be partly covered.", "method": "Plane-wave PAW DFT in our DFT code. rev-vdW-DF2 made the structures and vibrations, from starts that learned potentials proposed, and r²SCAN+rVV10, optB88-vdW and RPBE are single points on those structures. optB88-vdW is close kin to rev-vdW-DF2, so their agreement shows little, and RPBE has no dispersion, so it binds large fragments too weakly. A star marks what is adsorbed. Each fragment is alone in its cell on a clean face, where a film that grows is crowded and rough. Energies are electronic, with no zero-point energy unless they say so. The slab is Zr18Si36, with its lowest 30 atoms held, in a cell of 0.92 nm² by 25 Å, with a dipole correction. Its k-mesh is 2×2 shifted for structures and 3×3 for energies, which are extrapolated from a Gaussian smearing of 0.2 eV. Each energy had a search for lower electronic states. rev-vdW-DF2's also tested for a magnet, and the other methods have spin only where it found one. Wavenumbers are with the slab held still, so by the reduced mass the stretch of a bond to one of its atoms is too low, by up to about half where that atom is much the lighter. Reactants and products are each at their lowest found, and apart, from runs that aren't among those timed here. Atoms count as bonded within 1.22 times the sum of their covalent radii plus 0.1 Å, and hollows of different stacking aren't told apart.", "search": "The learned potential PET-MAD began 18 scans and 40 guesses with the bonds half made, and refined the lowest, which it also tried at 24 other places. Another learned potential climbed from 32 copies of the lowest tops. DFT tried 4 of the lowest paths, and a lower one may exist. Moves between sites and conformers are taken to be faster than the step. One calculator jumped between all these structures, which is the likely cause of any warning on its trajectory's energy.", "known_errors": ["Against 15 barriers of small molecules on Ru, Rh, Ir and NiAl, derived from measurements (three are those of functionals that match molecular beams, one of them RPBE), the mean absolute error was 0.41 eV (46% of the mean size) in rev-vdW-DF2, 0.50 (55%) in r²SCAN+rVV10, 0.35 (39%) in optB88-vdW and 0.16 (18%) in RPBE. On average rev-vdW-DF2 put the 7 from the gas 0.56 eV (77%) too low, the 5 splittings on the surface 0.29 eV (31%) too low and the 3 recombinations 0.28 eV (22%) too high. In rev-vdW-DF2, 29 differences between them of over 0.2 eV (0.87 on average) were 58% off, and 86% had the right sign. So rev-vdW-DF2 missed our pass mark (0.2 eV and 25%, with differences under 50% off and 85% right in sign). RPBE met it. Trends between faces are barely tested. No measured case had a halogen, a precursor or a large ligand, or was on Mo or a silicide.", "A random 162 steps were searched again on PET-MAD alone, about three times as hard and from another seed. In rev-vdW-DF2 its top was over 0.1 eV lower (about 14% of a typical barrier) in 24, and that much higher in 11. Only 10 of the lower ones were converged saddles that lead to the products, and those were at most 0.5 eV lower.", "As a test of the program alone, VASP made r²SCAN+rVV10 single points on the same structures for 1099 steps of smaller fragments without spin. Its barriers differed from our DFT code's by a mean 0.004 eV (0.6% of their mean size), and by at most 0.03."], "outcome": "The top is a saddle that was converged on DFT's forces, with a negative curvature along its mode. DFT relaxations from its two sides gave the structures before and after it. Those could stop at 0.05 eV/Å, so either may be a shelf and no true minimum.", "top_above_the_reactants_eV": {"rev-vdW-DF2": 0.28, "r²SCAN+rVV10": 0.38, "optB88-vdW": 0.25, "RPBE": 0.26, "range": "0.13 eV, 44% of their mean size (0.13 eV without RPBE)"}, "reaction_energy_eV": {"rev-vdW-DF2": -0.58, "r²SCAN+rVV10": -0.57, "optB88-vdW": -0.56, "RPBE": -0.69, "range": "0.13 eV, 22% of their mean size (0.02 eV without RPBE)", "signs": "agree"}, "rates": {"about": "By transition-state theory, at kT/h over the highest in free energy of the top and the two sides, with no tunnelling, diffusion or count of equivalent paths. Where two fragments meet, a constant is per site, and is to be multiplied by both coverages. The adsorbate's atoms vibrate harmonically on a rigid slab, with imaginary modes and those under 50 cm⁻¹ raised to that, which understates the entropy of what is loosely bound.", "°C": [200, 300, 400], "forward": {"rev-vdW-DF2_zero_point_change_to_the_top_eV": -0.04, "rev-vdW-DF2_prefactor_over_the_top_at_300_°C_per_s": "5.0e+13", "log10_rate_constant_per_s": {"rev-vdW-DF2": [11.1, 11.6, 12.0], "r²SCAN+rVV10": [10.0, 10.7, 11.2], "optB88-vdW": [11.3, 11.8, 12.1], "RPBE": [11.2, 11.7, 12.1], "range": [1.3, 1.1, 0.9], "range_without_RPBE": [1.3, 1.1, 0.9]}}, "backward": {"rev-vdW-DF2_zero_point_change_to_the_top_eV": -0.03, "rev-vdW-DF2_prefactor_over_the_top_at_300_°C_per_s": "2.9e+12", "log10_rate_constant_per_s": {"rev-vdW-DF2": [3.6, 5.2, 6.3], "r²SCAN+rVV10": [2.7, 4.4, 5.6], "optB88-vdW": [4.2, 5.6, 6.6], "RPBE": [2.6, 4.4, 5.6], "range": [1.6, 1.2, 1.0], "range_without_RPBE": [1.5, 1.2, 1.0]}}}, "in_rev-vdW-DF2": {"apart": {"cyclo[CH(SiCl)CHCHCHCH]*": "Si to 2 Si and 1 Zr; C to 1 Si (×2)", "(Cp)*": "C to 1 Si; C to 1 Zr", "SiCl*": "Si to 3 Si and 2 Zr"}, "along_the_path": {"before": {"eV_against_the_top_on_the_structures_mesh": -0.08, "parting_Si2–C3_Å": 1.99, "bonded": "Si to 1 Si and 1 Zr; C to 1 Si; C to 1 Zr"}, "top": {"eV_against_the_top_on_the_structures_mesh": 0.0, "parting_Si2–C3_Å": 2.3, "bonded": "Si to 2 Si and 1 Zr; C to 1 Si; C to 1 Zr"}, "after": {"eV_against_the_top_on_the_structures_mesh": -0.57, "parting_Si2–C3_Å": 3.73, "bonded": "Si to 2 Si and 2 Zr; C to 1 Si; C to 1 Zr"}}, "at_the_top": {"bonds_to_the_slab_Å": {"Si2–Si(s)": [2.34, 2.76], "Si2–Zr(s)": [2.68], "C5–Si(s)": [2.01], "C7–Zr(s)": [2.86]}, "own_bonds_Å": {"Cl1–Si2": 2.12, "Si2–C3": 2.3, "C3–C5": 1.49, "C5–C7": 1.48, "C7–C9": 1.39, "C3–C11": 1.42, "C9–C11": 1.41}, "bader_charge_e": -0.67, "bader_charges_e": {"Cl1": -0.74, "Si2": 0.72, "C3": -0.22, "C5": -0.49, "C7": -0.16, "C9": -0.02, "C11": -0.03}, "work_function_eV": {"clean": 4.95, "with_it": 4.3}, "d_band_centre_of_the_bonded_atoms_when_clean_eV": 1.3, "largest_move_of_a_slab_atom_Å": 0.2, "wavenumbers_cm-1": "165i 52 61 86 91 125 136 183 248 258 275 484 546 613 747 774 778 821 854 887 896 941 971 1040 1060 1068 1205 1251 1340 1374 1443 2958 2985 3054 3122 3138", "structure_Å": "Cl1 0.00 0.00 2.83; Si2 0.20 1.19 1.09; C3 0.38 3.15 2.27; H4 1.20 2.68 2.81; C5 0.59 4.39 1.48; H6 1.50 4.96 1.72; C7 -0.69 5.12 1.56; H8 -0.81 6.17 1.27; C9 -1.60 4.36 2.30; H10 -2.64 4.62 2.49; C11 -0.94 3.21 2.78; H12 -1.39 2.46 3.43; Zr(s) 1.28 1.51 -1.35; Si(s) -1.58 1.12 -0.42; Si(s) 1.64 -0.90 0.01; Si(s) 0.69 4.13 -0.51; Zr(s) -1.67 5.70 -1.05"}}, "run_times": ["a search for a fragment's poses with the learned potential PET-MAD (66 atoms): 513 s on 16 vCPUs (AMD EPYC).", "a search for a step's saddles with the learned potential PET-MAD (66 atoms): 459 s on 16 vCPUs (Intel Xeon).", "rev-vdW-DF2 search for a saddle and its ends in our DFT code, with the learned potential PET-MAD choosing the steps, 2 runs (66 atoms): 408 to 530 s each on 16 vCPUs (AMD EPYC).", "rev-vdW-DF2 relaxation of a slab in our DFT code (54 atoms): 18 s on 16 vCPUs (AMD EPYC).", "rev-vdW-DF2 single point on a slab in our DFT code, with a search for lower electronic states, 3 runs (54 to 66 atoms): 11 to 126 s each on 16 vCPUs (AMD EPYC).", "r²SCAN+rVV10 single point on a slab in our DFT code, with a search for lower electronic states, 2 runs (54 to 66 atoms): 57 to 105 s each on 16 vCPUs (Intel Xeon).", "optB88-vdW single point on a slab in our DFT code, with a search for lower electronic states, 2 runs (54 to 66 atoms): 33 to 50 s each on 16 vCPUs (Intel Xeon).", "RPBE single point on a slab in our DFT code, with a search for lower electronic states, 2 runs (54 to 66 atoms): 16 to 30 s each on 16 vCPUs (AMD EPYC).", "searches for saddles and their ends with a learned potential, and not DFT (66 atoms): 22 s on one shared H100.", "rev-vdW-DF2 force constants of an adsorbate by finite differences in our DFT code, 2 runs (66 atoms): 315 to 439 s each on 16 vCPUs (Intel Xeon)."]}